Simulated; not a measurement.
{"formula": "TaNbCSe2", "space_group": "P3m1", "property": "one free layer's structure and bands, and the energy to peel it off the crystal", "method": {"name": "r²SCAN+rVV10", "program": "dft", "known_error": "In our tests its exfoliation energies lay within the wide scatter of measurements for three crystals and 35% under the one measurement for a fourth, and of gapless layers only graphene has been compared, whose work function it put 0.3 eV too low."}, "notes": ["The layer is polar, so its work functions are for its lower face and then its upper one, by the heights in its structure.", "The layer's values leave out spin–orbit coupling.", "The shortest contact between the crystal's layers is Se–Se.", "The layer was relaxed with about 14 Å of vacuum between its images, keeping its symmetry, and wasn't tested for distortions or unstable vibrations. Its cell is converged to about 0.3% by its stress, with any steps made between relaxations in fixed cells.", "The space group and the ground state are the bulk crystal's, as are the sizes of the errors in the later notes, though their warnings about the method hold for the layer too."], "values": {"exfoliation_energy_meV_per_Å2": 25.5, "exfoliation_energy_meV_per_atom": 49, "layer_band_gap_eV": 0.0, "layer_states_at_fermi_level_per_eV_per_atom": 0.17, "layer_work_function_eV": [5.08, 5.24], "layer_step_in_vacuum_level_eV": 0.17, "layer_magnetic_order": "none", "layer_thickness_between_outermost_nuclei_Å": 5.87, "layer_strain_when_freed_percent": 0.0, "layer_spacing_in_the_crystal_Å": 9.07, "shortest_contact_between_layers_Å": 3.73}, "structure": {"free_layer": {"layer_group_in_its_standard_setting": "p3m1", "cell": {"a": 3.321, "b": 3.321, "gamma": 120.0}, "columns": ["element", "x", "y", "height_Å"], "atoms": [["Ta", 0.3333, 0.6667, -1.161], ["Nb", 0.0, 0.0, 1.151], ["C", 0.6667, 0.3333, -0.037], ["Se", 0.0, 0.0, -2.936], ["Se", 0.3333, 0.6667, 2.936]], "relaxed_in": "r²SCAN+rVV10"}, "bulk_crystal": {"cell": {"a": 3.321, "c": 9.068}, "sites": [["Ta", "1a", 0, 0, 0], ["Nb", "1b", "1/3", "2/3", 0.2549], ["C", "1c", "2/3", "1/3", 0.124], ["Se", "1a", 0, 0, 0.4518], ["Se", "1b", "1/3", "2/3", 0.8042]], "relaxed_in": "r²SCAN+rVV10", "starting_structure": "a calculated one from the Open Quantum Materials Database"}}, "ground_state": {"method": "r²SCAN+rVV10", "program": "dft", "energy_above_hull_meV_per_atom": 0, "magnetic_order": "none"}, "run_times": {"this_property": ["r²SCAN+rVV10 single point, 7 runs (5 atoms): from 14 s (289 k-points, cell with vacuum) to 54 s (2,312 k-points) on 4 vCPUs (AMD EPYC), summing to 4.0 min.", "r²SCAN+rVV10 single point (5 atoms, 2,312 k-points): 25 s on 16 vCPUs (AMD EPYC).", "r²SCAN+rVV10 relaxation in a fixed cell, 2 runs (5 atoms, 289 k-points, cell with vacuum): 7 s (2 steps) and 9 s (5 steps) on 16 vCPUs (AMD EPYC).", "r²SCAN+rVV10 single point with band energies (5 atoms, 289 k-points, bands at 172 k-points, cell with vacuum): 13 s on 16 vCPUs (AMD EPYC).", "Together these used 30 vCPU-minutes."]}}